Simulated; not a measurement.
{"formula": "Mg6AgIn5", "space_group": "Cmmm", "property": "Bader charges", "method": {"name": "r²SCAN, with Bader's analysis of the density", "program": "our DFT code", "known_error": "In our tests on over 100 crystals, our DFT code's and VASP's mean charges of an element differed by 0.01 e in the median, and by about 0.3 e at most, in perchlorates, where our DFT code's match a calculation with all the electrons."}, "notes": ["Sites are numbered by element in the order of the structure's list, and are given only where an element's atoms differ by 0.05 e or more.", "A Bader charge is not an oxidation state: in a salt it's usually smaller, and in an alloy it also counts how the atoms share the space.", "Our own script averages the atoms' charges, and gives any maximum of the density on a bond between two like atoms of a non-metal or metalloid to those atoms.", "Electrons between the atoms, as in an electride, count as an atom's unless the density has a maximum there."], "values": {"mean_charges_e": {"Mg": 1.45, "Ag": -1.48, "In": -1.44}, "charges_of_unlike_sites_e": {"In1": -1.37, "In2": -1.61, "In3": -1.3}, "mean_basin_volumes_Å3": {"Mg": 7.9, "Ag": 31.9, "In": 36.7}}, "structure": {"cell": {"a": 4.484, "b": 13.483, "c": 8.678}, "sites": [["Mg", "4k", 0, 0, 0.2416], ["Mg", "8n", 0, 0.3355, 0.2405], ["Ag", "2b", 0.5, 0, 0], ["In", "2c", 0.5, 0, 0.5], ["In", "4i", 0, 0.1607, 0], ["In", "4j", 0, 0.1677, 0.5]], "relaxed_in": "r²SCAN", "starting_structure": "a calculated one from the Alexandria database"}, "ground_state": {"method": "r²SCAN", "program": "our DFT code", "energy_above_hull_meV_per_atom": 14, "magnetic_order": "none"}, "run_times": {"this_property": ["Our DFT code, r²SCAN single point with Bader charges (12 atoms, 324 k-points): 41 s on 4 vCPUs (AMD EPYC)."]}}